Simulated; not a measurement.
{"formula": "K2SmHoTe4", "space_group": "P2/m", "property": "relaxed structure and formation energy", "method": {"name": "r²SCAN+rVV10", "program": "our DFT code"}, "notes": ["A learned potential took the relaxation's first steps, and DFT finished it. No distortion of lower symmetry was looked for, except any that an order of spins or orbitals brings, so the crystal may be unstable against one.", "The values with spin–orbit coupling rest on a further run, with no atom moved. All the others leave it out. In our tests on six compounds, our DFT code and VASP differed by 0.01 eV per atom on average in the coupling's effect on the formation energy.", "The hull is built from a list of measured and predicted phases of these elements, in the same method. Most of those were relaxed by a learned potential and then loosely by DFT, which in a few left the potential's cell as it was.", "A label such as K1 counts that element's sites, in the structure's order.", "The formation energy is relative to bcc K, rhombohedral Sm, hcp Ho (taken without spin, though weak 5d moments would lower that metal by about 20 meV per atom in r²SCAN with 4f frozen) and trigonal Te.", "Our list of phases has no other structure of this formula, so none was compared.", "Sm and Ho are calculated as trivalent, with their 4f electrons held in the core, so those moments and levels are left out. Their PAW files are pslibrary's, regenerated with an added f projector that was set by agreement with VASP.", "Holding 4f in the core leaves false steps in formation energy from one lanthanide to the next. The energy above the hull mostly cancels these steps. A frozen 4f shell overstates the lanthanides' contraction. In our r²SCAN tests against measured cells, insulators' volumes were typically 2% too large with Pr or Nd and 1 to 2% too small with Dy to Tm, against 0.5% too large with Y, La or Lu. Sm's empty 4f level may really lie below the conduction band, and narrow the gap.", "The gap in r²SCAN+rVV10 is typically 20 to 30% too narrow, by our tests.", "With spin–orbit coupling a gap in r²SCAN+rVV10 is usually too narrow, so it needn't be nearer the real one than the gap without.", "Its values with spin–orbit coupling are our DFT code's without it, plus the changes that VASP finds in r²SCAN, since our DFT code can't add it with our PAW files that hold 4f electrons in the core."], "values": {"formation_energy_eV_per_atom": -1.658, "energy_above_hull_meV_per_atom": 2, "band_gap_eV": 1.51, "gap_is_direct": true, "least_direct_gap_eV": 1.51, "density_g_per_cm3": 5.32, "volume_Å3_per_atom": 35.26, "magnetic_order_without_4f_moments": "none", "formation_energy_with_spin_orbit_eV_per_atom": -1.644, "band_gap_with_spin_orbit_eV": 1.21, "least_direct_gap_with_spin_orbit_eV": 1.21, "dimensions_of_bonding": 3, "is_polar": false, "nearest_neighbours_Å": {"Ho–Te": 3.08, "Sm–Te": 3.13, "K–Te": 3.46}, "neighbours": {"K1": "6 Te at 3.50 Å [KTe₆ octahedron, angles 80 to 100°]", "K2": "6 Te at 3.46 Å [KTe₆ octahedron, angles 79 to 101°]", "Sm": "6 Te (4 at 3.13 and 2 at 3.14 Å) [SmTe₆ octahedron, angles 87 to 93°]", "Ho": "6 Te (2 at 3.08 and 4 at 3.09 Å) [HoTe₆ octahedron, angles 87 to 93°]", "Te1": "1 Ho at 3.08 Å, 2 Sm at 3.13 Å and 3 K (2 at 3.46 and 1 at 3.50 Å)", "Te2": "2 Ho at 3.09 Å, 1 Sm at 3.14 Å and 3 K (1 at 3.46 and 2 at 3.50 Å)"}, "lowest_mixture_of_other_formulas": [{"formula": "KHoTe2", "space_group": "R-3m", "share_of_atoms": 0.5, "formation_energy_eV_per_atom": -1.648, "structure_is_by_analogy": true}, {"formula": "KSmTe2", "space_group": "R-3m", "share_of_atoms": 0.5, "formation_energy_eV_per_atom": -1.673, "structure_is_from": "the Materials Project"}], "energy_above_that_mixture_meV_per_atom": 2}, "structure": {"cell": {"a": 7.766, "b": 4.482, "c": 8.507, "beta": 107.7}, "sites": [["K", "1a", 0, 0, 0], ["K", "1e", 0.5, 0.5, 0], ["Sm", "1f", 0, 0.5, 0.5], ["Ho", "1g", 0.5, 0, 0.5], ["Te", "2m", 0.2433, 0, 0.7144], ["Te", "2n", 0.2679, 0.5, 0.2884]], "relaxed_in": "r²SCAN+rVV10", "before_relaxation": {"source": "a calculated one from the Alexandria database", "space_group": "P2/m", "cell": {"a": 7.841, "b": 4.527, "c": 8.65, "beta": 107.56}, "sites": [["K", "1a", 0, 0, 0], ["K", "1e", 0.5, 0.5, 0], ["Sm", "1f", 0, 0.5, 0.5], ["Ho", "1g", 0.5, 0, 0.5], ["Te", "2m", 0.242, 0, 0.7113], ["Te", "2n", 0.269, 0.5, 0.2913]]}}, "notes_on_the_results": {"notes": ["Through its 6 Te, Sm shares edges with 2 Sm and 4 Ho. Through its 6 Te, Ho shares edges with 4 Sm and 2 Ho. That count leaves out K.", "No moments survive from a start with parallel spins.", "The band gap is direct, at Γ. The conduction bands are as low at the zone-boundary point k = (0.5, 0.5, −0.5), to within 0.01 eV. Here k is in the reciprocal axes of the conventional cell.", "In VASP's r²SCAN, the gap with spin–orbit coupling is 1.24 eV, against 1.55 eV without it. Its band edges weren't searched for again with spin–orbit coupling, so its gap with that may be too wide."], "on_the_method": {"known_error": "On compounds with a large volume per atom in our tests, it missed measured formation enthalpies by 0.06 eV per atom and volumes by 1.7% on average. Its competing phases and elements may have used any of our builds. Put on one zero, their energies agreed within 0.13 meV per atom in nine of ten, but about one magnetic run in fifty ended in another state."}}, "run_times": {"relaxation_and_ground_state": ["The learned potential PET-OMat, first guess at the structure, which DFT may not use (8 atoms): 11 s on 4 vCPUs (AMD EPYC).", "Our DFT code, r²SCAN+rVV10 single point (8 atoms, 32 k-points, spin-polarised): 18 s on 4 vCPUs (Intel Xeon).", "Our DFT code, r²SCAN+rVV10 relaxation (8 atoms, 32 k-points, 6 steps): 21 s on 4 vCPUs (Intel Xeon).", "Our DFT code, r²SCAN+rVV10 relaxation (8 atoms, 140 k-points, 3 steps): 15 s on 16 vCPUs (Intel Xeon).", "Our DFT code, r²SCAN+rVV10 single point with band energies (8 atoms, 32 k-points, bands at 96 k-points): 14 s on 16 vCPUs (Intel Xeon).", "Our DFT code, r²SCAN+rVV10 single point with band energies (8 atoms, 32 k-points, bands at 21 k-points): 11 s on 4 vCPUs (Intel Xeon)."]}}